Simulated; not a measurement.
{"formula": "CsSCN", "space_group": "Pnma", "property": "Seebeck coefficient against doping and temperature", "of": {"carriers": "electrons"}, "method": {"name": "Boltzmann equation at a constant relaxation time, on HSE06's bands with spin–orbit coupling", "program": "The DFT code and BoltzTraP2 26.3.1", "known_error": "In our only tests with gaps over 1 eV in r²SCAN, on three oxides and TiCoSb, whose gaps reach 2.2 eV, it fell short of all 14 measured coefficients, typically by a third. Our tests had bands that were fitted to HSE06's levels at fewer k-points. Our checks add no k-points between the lines that a note describes, so a value can occasionally be off by several times what they show, above all where many bands cross near an edge, as in a supercell."}, "notes": ["Each mass is that of one parabolic band with as many electrons and the same conductivity or Seebeck coefficient.", "The values without an axis are for grains of all orientations side by side.", "While one sign of carrier conducts, the coefficient depends on how the relaxation time changes with energy, and not on its length. The second set of values has scattering in proportion to the density of states, which in doped crystals missed measurements by more, nearly always falling short, and sometimes had the wrong sign.", "The highest power factor is sought among the dopings of 10¹⁷ to 10²¹ per cm³ that give the coefficient the carriers' own sign, and leave the Fermi level within 0.5 eV of the gap.", "Doping only moves the Fermi level in the static crystal's bands, which is crude at 10²¹ per cm³. Phonon drag and polarons are left out, and whether the crystal can be so doped or so heated isn't calculated.", "The remaining notes are on the crystal's structure and ground state.", "The gap in r²SCAN+rVV10 is typically 20 to 30% too narrow, by our tests."], "values": {"net_doping_per_cm3": [1e+18, 1e+19, 1e+20, 1e+21], "seebeck_coefficient_microvolt_per_K": {"300 K": [-618, -420, -226, -62], "600 K": [-696, -498, -301, -121], "900 K": [-745, -547, -350, -162]}, "seebeck_coefficient_with_scattering_by_density_of_states_microvolt_per_K": {"300 K": [-575, -378, -189, -25], "600 K": [-651, -453, -256, -71], "900 K": [-695, -497, -300, -110]}, "seebeck_coefficient_by_axis_microvolt_per_K": {"a": {"300 K": [-621, -423, -229, -62], "600 K": [-697, -498, -301, -118], "900 K": [-742, -544, -346, -156]}, "b": {"300 K": [-589, -392, -201, -100], "600 K": [-728, -531, -339, -194], "900 K": [-807, -608, -412, -229]}, "c": {"300 K": [-619, -421, -227, -56], "600 K": [-691, -492, -295, -110], "900 K": [-736, -537, -340, -151]}}, "conductivity_over_relaxation_time_1e18_per_ohm_m_s": {"300 K": [0.029, 0.28, 2.8, 23], "600 K": [0.024, 0.24, 2.3, 20], "900 K": [0.02, 0.19, 1.9, 17]}, "conductivity_over_relaxation_time_by_axis_1e18_per_ohm_m_s": {"a": {"300 K": [0.042, 0.42, 4.1, 35], "600 K": [0.036, 0.35, 3.5, 29], "900 K": [0.029, 0.29, 2.8, 25]}, "b": {"300 K": [0.0065, 0.064, 0.59, 4.1], "600 K": [0.0052, 0.052, 0.51, 5.1], "900 K": [0.0054, 0.054, 0.54, 5.6]}, "c": {"300 K": [0.037, 0.37, 3.7, 30], "600 K": [0.031, 0.31, 3.0, 24], "900 K": [0.024, 0.24, 2.4, 20]}}, "fermi_level_above_the_conduction_band_bottom_eV": {"300 K": [-0.12, -0.06, 0.0, 0.12], "600 K": [-0.3, -0.18, -0.06, 0.1], "900 K": [-0.51, -0.33, -0.14, 0.06]}, "conductivity_mass_in_electron_masses": {"300 K": [0.99, 0.99, 1.0, 1.2], "600 K": [1.2, 1.2, 1.2, 1.4], "900 K": [1.4, 1.4, 1.5, 1.7]}, "seebeck_mass_in_electron_masses": {"300 K": [2.6, 2.6, 2.6, 2.1], "600 K": [2.4, 2.4, 2.4, 2.3], "900 K": [2.3, 2.3, 2.3, 2.3]}, "highest_power_factor_over_relaxation_time_1e10_W_per_m_K2_s": {"300 K": 16, "600 K": 31, "900 K": 44}, "doping_at_that_power_factor_per_cm3": {"300 K": 2e+20, "600 K": 5e+20, "900 K": 9e+20}, "seebeck_coefficient_at_that_power_factor_microvolt_per_K": {"300 K": -160, "600 K": -170, "900 K": -174}, "gap_of_these_bands_eV": 5.44}, "structure": {"cell": {"a": 7.885, "b": 6.186, "c": 8.346}, "sites": [["Cs", "4c", 0.1768, 0.25, 0.1094], ["C", "4c", 0.1697, 0.25, 0.5605], ["N", "4c", 0.2845, 0.25, 0.4698], ["S", "4c", 0.0153, 0.25, 0.6906]], "relaxed_in": "r²SCAN+rVV10", "starting_structure": "a calculated one from the Materials Project"}, "ground_state": {"method": "r²SCAN+rVV10", "program": "dft", "energy_above_hull_meV_per_atom": 9, "magnetic_order": "none"}, "notes_on_the_results": {"notes": ["HSE06's levels were calculated at every k-point. A rough fit to them, from r²SCAN's bands, served only to choose the first of those k-points.", "The bands have a gap of 5.44 eV, against a gap of 4.69 eV in r²SCAN with spin–orbit coupling.", "Within 0.3 eV of their bottom, the conduction bands have minima at a point near k = (0, 0.22, 0.5) (2 valleys, shared by 2 bands), at Γ (one valley, 0.16 eV higher), at a point near k = (0.06, 0, 0.38) (2 valleys, 0.22 eV higher) and at the zone-boundary point k = (0, 0, 0.5) (one valley, 0.25 eV higher). Here k is in the reciprocal axes of the conventional cell. Valleys with a barrier of under 15 meV between them count as one. Where two bands cross, the interpolation can make the crossing look like a valley.", "The sums count the calculated bands' states within 1.2 eV of the band edges, with BoltzTraP2's limit on the Fermi function's argument (fd._FD_XMAX) set to 60. For the second set, our script finds the mean squared velocity at each energy in bins of 0.005 meV, on up to eight randomly shifted k-meshes.", "BoltzTraP2 interpolated the bands from 337 k-points that symmetry leaves distinct, and misses further points near the edges by about 1 meV. The crystal's lattice planes lie up to 8.3 Å apart, so each k-point near a band edge was put on a line of 16 across the zone, at right angles to those planes. As a check, the sums were repeated with lines of half as many, and with a Fourier series that is smoother from one line to the next, each time with other random shifts. That changes the given tables of Seebeck coefficients and conductivities by 1% or less, with a coefficient's size taken as at least 86 μV/K and at most 500."]}, "run_times": {"this_property": ["r²SCAN single point, 2 runs (16 atoms): 10 s (24 k-points) and 18 s (96 k-points) on 4 vCPUs (AMD EPYC).", "r²SCAN single point with band energies (16 atoms, 24 k-points, bands at 36 k-points): 7 s on 16 vCPUs (AMD EPYC).", "r²SCAN single point with band energies, 2 runs (16 atoms, 24 k-points): 9 s (bands at 7 k-points) and 11 s (bands at 12 k-points) on 4 vCPUs (AMD EPYC).", "r²SCAN+SOC single point with band energies, 5 runs (16 atoms, 24 k-points): from 12 s (bands at 9 k-points) to 49 s (bands at 118 k-points) on 16 vCPUs (AMD EPYC), summing to 1.9 min.", "Gaussian-process model of a hybrid's correction to the bands, 4 runs: 1 to 3 s each on 4 vCPUs (AMD EPYC), summing to 7 s.", "HSE06+SOC single point with band energies, 3 runs (16 atoms, 12 k-points, light settings): from 1.8 min (bands at 14 k-points) to 2.3 min (bands at 18 k-points) on 16 vCPUs (AMD EPYC), summing to 6.0 min.", "HSE06+SOC single point with band energies, 4 runs (16 atoms, 12 k-points, light settings): from 16 min (bands at 91 k-points) to 27 min (bands at 96 k-points) on 16 vCPUs (Intel Xeon), summing to 92 min.", "BoltzTraP2, band interpolation and Boltzmann transport, 3 runs (16 atoms, 18 bands): from 16 s (337 irreducible k-points) to 21 s (217 irreducible k-points) on 4 vCPUs (AMD EPYC), summing to 55 s.", "BoltzTraP2, band interpolation and search for valleys (16 atoms, 18 bands, 137 irreducible k-points): 4 s on 4 vCPUs (AMD EPYC).", "Together these used 27 vCPU-hours."]}}